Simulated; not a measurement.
{"molecule": "HfCl2(OMe)", "what": "How dichloro(methoxo)hafnium ionises, takes up an electron and breaks into ions, in the gas", "formula": "CH3Cl2HfO", "ligands": {"OMe": "methoxo"}, "about": "Each species is calculated as one molecule in vacuum, in its lowest form found. Molecules are chosen to fill series, and some have never been made.", "series": ["The ions of MCl2(OMe), in the gas", "The ions of Hf(OMe)X2, in the gas", "The ions of HfCl2X, in the gas", "The ions of HfClₙ(OMe), in the gas", "The ions of HfCl₃₋ₙ(OMe)ₙ, in the gas", "The ions of HfCl2(OMe)ₙ, in the gas", "Ions by the loss of Cl from MCl2(OMe), in the gas", "Ions by the loss of X from Hf(OMe)X2, in the gas", "Ions by the loss of Cl from HfCl2X, in the gas", "Ions by the loss of Cl from HfClₙ(OMe), in the gas", "Ions by the loss of Cl from HfCl₃₋ₙ(OMe)ₙ, in the gas", "Ions by the loss of Cl from HfCl2(OMe)ₙ, in the gas", "Ions by the loss of OMe from MCl2(OMe), in the gas", "Ions by the loss of OMe from Hf(OMe)X2, in the gas", "Ions by the loss of X from HfCl2X, in the gas", "Ions by the loss of OMe from HfClₙ(OMe), in the gas", "Ions by the loss of OMe from HfCl₃₋ₙ(OMe)ₙ, in the gas"], "method": {"program": "PySCF 2.15.1, with density fitting. Our own code converges most of its orbitals, by direct minimisation, moves the atoms, and does some of its sums in a faster order.", "structures": "Relaxed in ωB97X-D3(BJ) and def2-TZVP (def2-SVP on C and H past 12 atoms), with core potentials beyond Kr, and with diffuse s and p functions for an anion. Differences of its forces gave the harmonic vibrations. Hirshfeld's charges and spins rest on spherical, spin-restricted Hartree–Fock atoms in their ground configurations, with fractional fillings.", "search": "A neutral's shapes, conformers and spins were searched with the learned potential OrbMol-v2, and then with DFT. Each ion was relaxed in its likely spins, first in def2-SVP, from the neutral's structure, from forms that the potential proposed and, with up to 8 atoms, from stretched and bent ones. It's the lowest form that any start reached, even if its bonds changed. Other isomers weren't searched for, and may lie lower.", "energies": "Differences of single points on those structures, with all electrons and scalar relativity (X2C), in x2c-TZVPPall with diffuse s, p and d functions (on H, x2c-TZVPall with a diffuse s). Each electronic state is the lowest found in ωB97X-D3(BJ), and the other methods start from it. Open shells are unrestricted, and so is a singlet where that was found to lower it. The main method is ωB97M-V, whose VV10 term is added after convergence, and B2GP-PLYP is a double hybrid. Each species has the spin that is lowest in ωB97M-V, unless all three other functionals put another lower. PBE0, and r²SCAN more so, tend to spread a hole or an extra electron too widely, which makes such ions too stable. An anion counts only if it holds its electron, in ωB97M-V and at its own structure, since the energy of one that doesn't depends on the basis.", "CCSD(T)": "On BHandHLYP's determinant of the same state, in x2c-QZVPPall with diffuse s to f functions (on H, x2c-TZVPPall with diffuse s and p). The empty orbitals are cut to the natural ones with fillings over about 10⁻⁴, and MP2 adds the rest. The valence is correlated, with the outer core of groups 1 to 12 and the filled d shell of groups 13 and 14. It isn't extrapolated to a complete basis.", "shared_terms": "Every method's value includes the same spin–orbit shift, from two-component X2C with Boettger's screening, in a split-valence basis, with 30% exact and 70% non-collinear Slater exchange, whose spin part is scaled where a transition metal's spin would otherwise change. In tests that scaling itself lowered a state by up to 0.14 eV (2% of an ionisation energy), and which states had it isn't recorded. The shift can also miss much of a degenerate level's lowering, which matters most in small radicals of heavy metals. Adiabatic values and thresholds are for 0 K, with the same unscaled zero-point energies. Vertical ones have none. An affinity is positive where the anion lies below the neutral.", "neutrals_whose_search_was_refined_in_PBE0-D3(BJ)_in_dft": ["HfCl2(OMe)", "HfCl2", "OCH3"]}, "checks_against_measurements": ["On 24 measured vertical ionisation energies of transition metals' compounds (d⁰ and d¹⁰ halides and oxides, metallocenes and two carbonyls), ωB97M-V is off by a mean of 0.22 eV (2.3%), which passes the limit of 5% that was set beforehand, as do its trends. It had no case like this one, so this counts as unchecked.", "On 23 measured adiabatic ionisation energies of transition metals' compounds (small oxides, carbonyls, Cp compounds and three monofluorides), ωB97M-V is off by a mean of 0.22 eV (2.9%), which passes the limit of 5% that was set beforehand, as do its trends. It had no case like this one, so this counts as unchecked.", "On 36 measured adiabatic electron affinities of transition metals' compounds (mostly oxides and carbonyls, with only two halides), ωB97M-V is off by a mean of 0.20 eV (9.8%), which passes the limit of 12% that was set beforehand, as do its trends. It had no case like this one, so this counts as unchecked.", "On 14 measured vertical detachment energies (two thirds of them of metal halides' closed-shell anions), ωB97M-V is off by a mean of 0.13 eV (2.7%), but that is too few to judge. It gave no value for 1 more. Its mean signed error is -2.0%, and its largest is 0.22 eV. Its differences between related molecules are 17% off, and 5 of the 5 that are clearly not zero have the right sign. The other methods' mean errors are PBE0-D3(BJ) 11.1% on 14, r²SCAN-D4 15.0% on 14, B2GP-PLYP-D3(BJ) 5.4% on 14, CCSD(T) 1.2% on 14.", "On 16 measured thresholds of dissociative ionisation (of halomethanes, three hydrides and three carbonyls), ωB97M-V is off by a mean of 0.25 eV (2.1%), which passes the limit of 3% that was set beforehand, as do its trends. It had no case like this one, so this counts as unchecked.", "Vertical affinities and the other thresholds have no check of their own."], "check_of_the_search": "120 of these molecules, of up to 25 atoms, were drawn at random and calculated again from other starts, with twice the search. Of 63 main-group ones, 59 kept their ionisation energies and adiabatic affinity within 0.05 eV (about 0.5% of an ionisation energy), and in 1 a value changed by over 0.2 eV or only one search found the ion. Of 57 with a transition metal, 54 kept their ionisation energies and adiabatic affinity within 0.05 eV (about 0.5% of an ionisation energy), and in none a value changed by over 0.2 eV or only one search found the ion.", "check_in_a_second_code": "Psi4 1.11 repeated ωB97M-V's single points for 56 small molecules drawn at random, from its own first guess and with no search for the electronic state. Of 99 adiabatic ionisation energies and affinities, 88 agree within 0.02 eV (about 0.2% of an ionisation energy, or 1% of an affinity), and 9 differ by over 0.1 eV. In 8 of those Psi4's total energies are the higher, as they would be if it stopped in a higher state. The median difference is 0.3 meV. ", "doubts": ["Some of these results are doubtful; see the notes after them."], "ionisation": {"vertical_ionisation_energy": {"eV": {"ωB97M-V": 7.38, "PBE0-D3(BJ)": 7.41, "r²SCAN-D4": 7.46, "B2GP-PLYP-D3(BJ)": 7.34, "CCSD(T)": 7.36}, "agreement": "They agree on its sign, and span 0.12 eV (2% of ωB97M-V's).", "of_which_eV": {"spin–orbit": 0.01}}, "adiabatic_ionisation_energy": {"eV": {"ωB97M-V": 7.12, "PBE0-D3(BJ)": 7.11, "r²SCAN-D4": 7.13, "B2GP-PLYP-D3(BJ)": 7.09, "CCSD(T)": 7.14}, "agreement": "They agree on its sign, and span 0.05 eV (1% of ωB97M-V's).", "of_which_eV": {"zero-point": 0.03, "spin–orbit": -0.02}}, "the_ion's_relaxation_from_the_neutral's_structure_in_ωB97M-V_eV": -0.26, "the_orbital_that_is_emptied_in_ωB97M-V": {"percent_on": {"Hf 5d": 59, "Hf 6s": 34, "beyond the free atoms' filled and partly filled shells": 7}, "rms_radius_Å": 1.6, "without_that_electron_it_is_a": "singlet"}}, "attachment": {"vertical_electron_affinity": {"eV": {"ωB97M-V": 0.9, "PBE0-D3(BJ)": 0.81, "r²SCAN-D4": 0.73, "B2GP-PLYP-D3(BJ)": 0.92, "CCSD(T)": 1.02}, "agreement": "They agree on its sign, and span 0.29 eV (32% of ωB97M-V's).", "of_which_eV": {"spin–orbit": 0.01}}, "adiabatic_electron_affinity": {"eV": {"ωB97M-V": 0.95, "PBE0-D3(BJ)": 0.84, "r²SCAN-D4": 0.75, "B2GP-PLYP-D3(BJ)": 0.95, "CCSD(T)": 1.07}, "agreement": "They agree on its sign, and span 0.32 eV (34% of ωB97M-V's).", "of_which_eV": {"zero-point": 0.03, "spin–orbit": 0.0}}, "anion's_vertical_detachment_energy": {"eV": {"ωB97M-V": 1.03, "PBE0-D3(BJ)": 0.94, "r²SCAN-D4": 0.85, "B2GP-PLYP-D3(BJ)": 1.04, "CCSD(T)": 1.14}, "agreement": "They agree on its sign, and span 0.29 eV (28% of ωB97M-V's).", "of_which_eV": {"spin–orbit": 0.01}}, "the_ion's_relaxation_from_the_neutral's_structure_in_ωB97M-V_eV": -0.03, "the_extra_electron's_orbital_in_the_relaxed_anion_in_ωB97M-V": {"percent_on": {"Hf 5d": 47, "Hf 6s": 45, "beyond the free atoms' filled and partly filled shells": 7}, "rms_radius_Å": 2.1, "without_that_electron_it_is_a": "doublet"}}, "breaking": {"a_threshold_is": "The least energy that an electron has to bring, for two parts at rest in their lowest forms. An ion can appear later than that, since no barrier or rate of breaking is calculated, and attachment happens only at the molecule's resonances, which aren't calculated either. A negative threshold means that the step gives out energy. To break a bond into neutrals or an ion pair, an electron usually has to excite the molecule first, which can take several eV more than the energy given. Only the breaks that are listed were calculated, and another, such as one within a ligand or the loss of H2 or HX, may need less.", "breaks": [{"parts": [{"species": "HfCl(OMe)", "name": "chloro(methoxo)hafnium", "spins": {"HfCl(OMe)": "singlet", "HfCl(OMe)⁺": "doublet", "HfCl(OMe)⁻": "doublet"}, "in_ωB97M-V_eV": {"adiabatic ionisation energy": 6.97, "adiabatic electron affinity": 0.66}}, {"species": "Cl", "name": "chlorine atom", "spins": {"Cl": "doublet", "Cl⁺": "triplet", "Cl⁻": "singlet"}, "in_ωB97M-V_eV": {"adiabatic ionisation energy": 12.99, "adiabatic electron affinity": 3.59}}], "thresholds": [{"bond dissociation energy at 0 K": "HfCl2(OMe) → HfCl(OMe) + Cl", "eV": {"ωB97M-V": 5.02, "PBE0-D3(BJ)": 5.28, "r²SCAN-D4": 5.44, "B2GP-PLYP-D3(BJ)": 5.1, "CCSD(T)": 4.98}, "agreement": "They agree on its sign, and span 0.46 eV (9% of ωB97M-V's).", "of_which_eV": {"zero-point": -0.03, "spin–orbit": -0.07}}, {"dissociative ionisation": "e⁻ + HfCl2(OMe) → HfCl(OMe)⁺ + Cl + 2 e⁻", "eV": {"ωB97M-V": 12.0, "PBE0-D3(BJ)": 11.91, "r²SCAN-D4": 12.03, "B2GP-PLYP-D3(BJ)": 11.92, "CCSD(T)": 11.99}, "agreement": "They agree on its sign, and span 0.12 eV (1% of ωB97M-V's).", "of_which_eV": {"zero-point": -0.01, "spin–orbit": -0.04}, "dissociation_energy_of_HfCl2(OMe)⁺_into_these_in_ωB97M-V_eV": 4.88}, {"dissociative ionisation": "e⁻ + HfCl2(OMe) → HfCl(OMe) + Cl⁺ + 2 e⁻", "eV": {"ωB97M-V": 18.01, "PBE0-D3(BJ)": 18.25, "r²SCAN-D4": 18.46, "B2GP-PLYP-D3(BJ)": 17.99, "CCSD(T)": 17.88}, "agreement": "They agree on its sign, and span 0.58 eV (3% of ωB97M-V's).", "of_which_eV": {"zero-point": -0.03, "spin–orbit": -0.04}, "dissociation_energy_of_HfCl2(OMe)⁺_into_these_in_ωB97M-V_eV": 10.89}, {"dissociative attachment": "e⁻ + HfCl2(OMe) → HfCl(OMe)⁻ + Cl", "eV": {"ωB97M-V": 4.36, "PBE0-D3(BJ)": 4.46, "r²SCAN-D4": 4.66, "B2GP-PLYP-D3(BJ)": 4.42, "CCSD(T)": 4.3}, "agreement": "They agree on its sign, and span 0.36 eV (8% of ωB97M-V's).", "of_which_eV": {"zero-point": -0.06, "spin–orbit": -0.12}, "dissociation_energy_of_HfCl2(OMe)⁻_into_these_in_ωB97M-V_eV": 5.31}, {"dissociative attachment": "e⁻ + HfCl2(OMe) → HfCl(OMe) + Cl⁻", "eV": {"ωB97M-V": 1.44, "PBE0-D3(BJ)": 1.76, "r²SCAN-D4": 1.87, "B2GP-PLYP-D3(BJ)": 1.59, "CCSD(T)": 1.46}, "agreement": "They agree on its sign, and span 0.43 eV (30% of ωB97M-V's).", "of_which_eV": {"zero-point": -0.03, "spin–orbit": -0.03}, "dissociation_energy_of_HfCl2(OMe)⁻_into_these_in_ωB97M-V_eV": 2.38}, {"ion pair": "e⁻ + HfCl2(OMe) → HfCl(OMe)⁺ + Cl⁻ + e⁻", "eV": {"ωB97M-V": 8.41, "PBE0-D3(BJ)": 8.39, "r²SCAN-D4": 8.46, "B2GP-PLYP-D3(BJ)": 8.41, "CCSD(T)": 8.46}, "agreement": "They agree on its sign, and span 0.07 eV (1% of ωB97M-V's).", "of_which_eV": {"zero-point": -0.01, "spin–orbit": 0.0}}]}, {"parts": [{"species": "HfCl2", "name": "hafnium dichloride", "spins": {"HfCl2": "singlet", "HfCl2⁺": "doublet", "HfCl2⁻": "doublet"}, "in_ωB97M-V_eV": {"adiabatic ionisation energy": 7.66, "adiabatic electron affinity": 1.25}}, {"species": "OCH3", "name": "methoxy radical", "spins": {"OCH3": "doublet", "OCH3⁺": "singlet", "OCH3⁻": "singlet"}, "in_ωB97M-V_eV": {"adiabatic ionisation energy, to OCH3⁺ (rearranged)": 7.17, "adiabatic electron affinity": 1.46}, "notes": ["OCH3⁺ has 1 stretched or broken C–H bond (1.89 Å) and 1 new O–H contact at a bonding distance (0.98 Å).", "In the search's def2-SVP, the lowest form with the neutral's bonds is a triplet 3.5 eV higher, which may not be a minimum."]}], "thresholds": [{"bond dissociation energy at 0 K": "HfCl2(OMe) → HfCl2 + OCH3", "eV": {"ωB97M-V": 5.08, "PBE0-D3(BJ)": 5.18, "r²SCAN-D4": 5.31, "B2GP-PLYP-D3(BJ)": 5.37, "CCSD(T)": 5.27}, "agreement": "They agree on its sign, and span 0.29 eV (6% of ωB97M-V's).", "of_which_eV": {"zero-point": -0.14, "spin–orbit": -0.01}}, {"dissociative ionisation": "e⁻ + HfCl2(OMe) → HfCl2⁺ + OCH3 + 2 e⁻", "eV": {"ωB97M-V": 12.74, "PBE0-D3(BJ)": 12.58, "r²SCAN-D4": 12.66, "B2GP-PLYP-D3(BJ)": 12.83, "CCSD(T)": 12.89}, "agreement": "They agree on its sign, and span 0.31 eV (2% of ωB97M-V's).", "of_which_eV": {"zero-point": -0.13, "spin–orbit": 0.03}, "dissociation_energy_of_HfCl2(OMe)⁺_into_these_in_ωB97M-V_eV": 5.63}, {"dissociative ionisation": "e⁻ + HfCl2(OMe) → HfCl2 + OCH3⁺ (rearranged) + 2 e⁻", "eV": {"ωB97M-V": 12.25, "PBE0-D3(BJ)": 12.55, "r²SCAN-D4": 12.75, "B2GP-PLYP-D3(BJ)": 12.54, "CCSD(T)": 12.42}, "agreement": "They agree on its sign, and span 0.50 eV (4% of ωB97M-V's).", "of_which_eV": {"zero-point": -0.03, "spin–orbit": -0.01}, "dissociation_energy_of_HfCl2(OMe)⁺_into_these_in_ωB97M-V_eV": 5.14}, {"dissociative attachment": "e⁻ + HfCl2(OMe) → HfCl2⁻ + OCH3", "eV": {"ωB97M-V": 3.83, "PBE0-D3(BJ)": 3.9, "r²SCAN-D4": 4.07, "B2GP-PLYP-D3(BJ)": 4.02, "CCSD(T)": 3.93}, "agreement": "They agree on its sign, and span 0.24 eV (6% of ωB97M-V's).", "of_which_eV": {"zero-point": -0.14, "spin–orbit": -0.06}, "dissociation_energy_of_HfCl2(OMe)⁻_into_these_in_ωB97M-V_eV": 4.77}, {"dissociative attachment": "e⁻ + HfCl2(OMe) → HfCl2 + OCH3⁻", "eV": {"ωB97M-V": 3.62, "PBE0-D3(BJ)": 3.81, "r²SCAN-D4": 3.92, "B2GP-PLYP-D3(BJ)": 3.87, "CCSD(T)": 3.73}, "agreement": "They agree on its sign, and span 0.30 eV (8% of ωB97M-V's).", "of_which_eV": {"zero-point": -0.17, "spin–orbit": -0.01}, "dissociation_energy_of_HfCl2(OMe)⁻_into_these_in_ωB97M-V_eV": 4.56}, {"ion pair": "e⁻ + HfCl2(OMe) → HfCl2⁻ + OCH3⁺ (rearranged) + e⁻", "eV": {"ωB97M-V": 11.0, "PBE0-D3(BJ)": 11.27, "r²SCAN-D4": 11.51, "B2GP-PLYP-D3(BJ)": 11.19, "CCSD(T)": 11.07}, "agreement": "They agree on its sign, and span 0.51 eV (5% of ωB97M-V's).", "of_which_eV": {"zero-point": -0.03, "spin–orbit": -0.06}}]}], "notes": ["In ωB97M-V the lowest dissociative ionisation here is e⁻ + HfCl2(OMe) → HfCl(OMe)⁺ + Cl + 2 e⁻, at 12.00 eV. It's the lowest in the other methods too.", "In ωB97M-V the lowest dissociative attachment here is e⁻ + HfCl2(OMe) → HfCl(OMe) + Cl⁻, at 1.44 eV. It's the lowest in the other methods too."]}, "structures": [{"species": "HfCl2(OMe)", "spin": "doublet", "⟨S²⟩_in_ωB97M-V": 0.75, "in_ωB97X-D3(BJ)": {"parts": [{"part": "Hf", "count": 1, "Hirshfeld_charge_e": 0.61, "Hirshfeld_spin": 0.95}, {"part": "Cl", "count": 2, "distances_Å": {"Hf–Cl": 2.351}, "Hirshfeld_charge_e": -0.23, "Hirshfeld_spin": 0.02}, {"part": "OMe", "count": 1, "distances_Å": {"Hf–O": 1.888}, "Hirshfeld_charge_e": -0.16, "Hirshfeld_spin": 0.01}], "angles_degrees": {"Cl–Hf–Cl": [124], "Cl–Hf–O": [118]}, "zero_point_energy_eV": 1.189, "harmonic_wavenumbers_cm⁻¹": "8 38 58 81 156 164 366 384 507 1188 1188 1222 1490 1504 1505 3053 3132 3133", "atoms_Å": "Hf 0.000 0.000 0.000; Cl -0.604 -0.506 -2.216; Cl -1.544 0.240 1.757; C 3.199 0.357 0.699; O 1.834 0.211 0.395; H 3.504 1.394 0.538; H 3.377 0.090 1.744; H 3.794 -0.295 0.056"}}, {"species": "HfCl2(OMe)⁺", "spin": "singlet", "starts_relaxed": {"by the learned potential": 26, "by DFT": 7}, "in_ωB97X-D3(BJ)": {"parts": [{"part": "Hf", "count": 1, "Hirshfeld_charge_e": 1.14}, {"part": "Cl", "count": 2, "distances_Å": {"Hf–Cl": 2.279}, "Hirshfeld_charge_e": -0.07}, {"part": "OMe", "count": 1, "distances_Å": {"Hf–O": 1.833}, "Hirshfeld_charge_e": 0.0}], "angles_degrees": {"Cl–Hf–Cl": [113], "Cl–Hf–O": [111]}, "zero_point_energy_eV": 1.217, "harmonic_wavenumbers_cm⁻¹": "48 69 77 105 217 224 431 440 546 1162 1178 1180 1487 1493 1495 3091 3194 3195", "atoms_Å": "Hf 0.000 0.000 0.000; Cl -0.392 -1.197 -1.899; Cl -1.220 -0.750 1.772; C 3.167 -0.233 0.737; O 1.788 0.000 0.402; H 3.668 0.733 0.787; H 3.206 -0.735 1.703; H 3.609 -0.854 -0.041"}}, {"species": "HfCl2(OMe)⁻", "spin": "singlet", "spins_relaxed": ["singlet", "triplet"], "starts_relaxed": {"by the learned potential": 44, "by DFT": 14}, "in_ωB97X-D3(BJ)": {"parts": [{"part": "Hf", "count": 1, "Hirshfeld_charge_e": 0.02}, {"part": "Cl", "count": 2, "distances_Å": {"Hf–Cl": 2.407}, "Hirshfeld_charge_e": -0.36}, {"part": "OMe", "count": 1, "distances_Å": {"Hf–O": 1.918}, "Hirshfeld_charge_e": -0.31}], "angles_degrees": {"Cl–Hf–Cl": [128], "Cl–Hf–O": [116, 117]}, "zero_point_energy_eV": 1.16, "harmonic_wavenumbers_cm⁻¹": "31 49 52 55 106 114 310 322 461 1185 1188 1246 1480 1502 1503 3000 3056 3058", "atoms_Å": "Hf 0.000 0.000 0.000; Cl -2.018 -0.230 -1.291; Cl 0.898 1.997 0.998; C 1.778 -2.746 0.461; O 1.031 -1.595 0.270; H 1.216 -3.480 1.054; H 2.712 -2.523 0.992; H 2.035 -3.207 -0.502"}}], "notes_on_the_results": {"doubts": ["In the reference determinant of CCSD(T), HfCl2 is a mixture of spins (⟨S²⟩ is 0.51, against 0.00 for a pure singlet), which makes CCSD(T) and B2GP-PLYP-D3(BJ) less sure."]}, "run_times": ["ωB97X-D3(BJ) relaxations of a neutral species, with its vibrations, and its single points in four functionals and with spin–orbit coupling, and its ions at that structure, its Hartree–Fock orbitals and its dipole in small fields, in PySCF (8 atoms): 663 s on 8 vCPUs (AMD EPYC).", "CCSD(T) in a quadruple-zeta basis, in PySCF, 6 runs (8 atoms): 281 to 1,862 s each on 16 vCPUs (AMD EPYC, Intel Xeon).", "search over the ions' shapes, conformers and spins, with the learned potential OrbMol-v2, 4 runs (3 to 8 atoms): 21 to 45 s each on 4 vCPUs (AMD EPYC).", "ωB97X-D3(BJ) relaxations of a cation, with its vibrations, and its single points in four functionals and with spin–orbit coupling, in PySCF (8 atoms): 402 s on 8 vCPUs (Intel Xeon).", "ωB97X-D3(BJ) relaxations of an anion, with its vibrations, and its single points in four functionals and with spin–orbit coupling, in PySCF (8 atoms): 937 s on 8 vCPUs (Intel Xeon).", "search over shapes, conformers and spins, with the learned potential OrbMol-v2 (7 atoms): 28 s on 4 vCPUs (AMD EPYC).", "ωB97X-D3(BJ) relaxations of a neutral species, with its vibrations, and its single points in four functionals and with spin–orbit coupling, and its ions at that structure, its Hartree–Fock orbitals and its dipole in small fields, in PySCF, 4 runs (1 to 7 atoms): 20 to 1,067 s each on 4 vCPUs (AMD EPYC).", "CCSD(T) in a quadruple-zeta basis, in PySCF, 9 runs (3 to 7 atoms): 132 to 1,096 s each on 8 vCPUs (AMD EPYC, Intel Xeon).", "ωB97X-D3(BJ) relaxations of a cation, with its vibrations, and its single points in four functionals and with spin–orbit coupling, in PySCF, 4 runs (1 to 7 atoms): 14 to 510 s each on 4 vCPUs (AMD EPYC).", "ωB97X-D3(BJ) relaxations of an anion, with its vibrations, and its single points in four functionals and with spin–orbit coupling, in PySCF, 4 runs (1 to 7 atoms): 13 to 906 s each on 4 vCPUs (AMD EPYC).", "CCSD(T) in a quadruple-zeta basis, in PySCF, 6 runs (1 to 5 atoms): 6 to 30 s each on 4 vCPUs (AMD EPYC)."]}